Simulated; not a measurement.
{"formula": "SrLaAuGe", "space_group": "F-43m", "property": "Mössbauer parameters", "of": {"nucleus": "197Au"}, "method": {"name": "r²SCAN", "program": "dft", "known_error": "In our tests on ten salts, and no alloy, its splittings missed the measured ones by 0.4 mm/s on average, and by as much where they were small."}, "notes": ["The parameters are for atoms at rest. They are calculated with harder PAW data than usual. Velocities are for the γ ray of 77.3 keV.", "The line was fitted to shifts from −1.47 to +2.45 mm/s, so one outside that range may be further off.", "The values leave out spin–orbit coupling."], "caution": "The crystal's structure or ground state is in some doubt; see the notes after the results.", "values": {"sites": {"Au": {"isomer_shift_mm_per_s": null, "quadrupole_splitting_mm_per_s": 0}}}, "structure": {"cell": {"a": 7.583}, "sites": [["Sr", "4a", 0, 0, 0], ["La", "4b", 0.5, 0.5, 0.5], ["Au", "4c", 0.25, 0.25, 0.25], ["Ge", "4d", 0.75, 0.75, 0.75]], "relaxed_in": "r²SCAN", "starting_structure": "a calculated one from the Alexandria database"}, "ground_state": {"method": "r²SCAN", "program": "dft", "energy_above_hull_meV_per_atom": 83, "magnetic_order": "none"}, "notes_on_the_results": {"notes": ["At Au the isomer shift comes out as +7.42 mm/s.", "By Löwdin's projections, Au's d orbitals hold 9.68 electrons. These counts move charge from anions to cations, so they compare only between sites with like neighbours, and to about 0.03 electron.", "The isomer shift is against a source in Pt, from the density at the nucleus by a straight line that is fitted to the measured shifts of 12 sites. It misses those by nearly a fifth of their range, so the shift isn't given as a value.", "The remaining notes are on the crystal's structure and ground state.", "The ground state's bands, in r²SCAN, touch or overlap only slightly, and that functional can close a real gap."]}, "run_times": {"this_property": ["r²SCAN single point with electric field gradients, 2 runs (4 atoms, 800 eV cutoff): 62 s (15×15×15 k-mesh) and 3.1 min (21×21×21 k-mesh) on 4 vCPUs (Intel Xeon).", "r²SCAN single point (4 atoms, 2,000 k-points): 19 s on 4 vCPUs (AMD EPYC).", "Together these used 18 vCPU-minutes."]}}